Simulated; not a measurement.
{"series": "on bare TiN(100): SiH₃L dissociates at its bond to L", "what_changes": "the ligand L", "about": "These values are gathered from the members' own records, and the series may have further members that aren't given here. A pair of members is compared in the methods that have both. The methods disagree on it if two put it in opposite orders, each by more than any stated margin, and it's otherwise too close to tell if one is within that margin. Signs are counted likewise. A percentage is null where the mean size is within the margin. Agreement between methods doesn't show that they're right.", "quantities": [{"quantity": "the barrier from the lowest earlier minimum on the surface to the saddle, in eV", "methods_and_checks": ["Plane-wave PAW DFT on slabs in the DFT code, with no zero-point terms. A learned potential proposed the structures, r²SCAN+rVV10 converged them, and any other method is a single point on those. This sort of step missed our check against measurements. Against 10 barriers from the gas to the dissociation of H₂, CH₄ and NH₃ on elemental metals, derived from experiments, r²SCAN+rVV10 was off by 0.34 eV on average (55% of their mean size), and too low in 9. Of 24 differences over 0.3 eV between those cases, r²SCAN+rVV10 had the right sign in 24, and was off by 0.26 eV (35%) on average. Most of the references are for a rigid face, where ours relaxes. That of H₂ on Ru is on the way in from the gas, where ours is a later saddle. No precursor was checked. RPBE has no dispersion term, so can put a state that dispersion binds, as it does a large adsorbed molecule, far too high. The methods' agreement is therefore also counted without it."], "members": [{"member": "NSi₂H₆", "note": "No saddle was found, and the barrier is unknown."}, {"member": "NiPr₂", "note": "Its own record lists a doubt. The program warned of one of its states in rev-vdW-DF2 and RPBE.", "r²SCAN+rVV10": 1.35, "rev-vdW-DF2": 1.27, "RPBE": 1.38}, {"member": "SiH₃", "r²SCAN+rVV10": 0.39, "rev-vdW-DF2": 0.36, "RPBE": 0.37}], "agreement": {"margin": 0.03, "all methods but RPBE": {"on_each_member's_sign": {"agree": 2, "disagree": 0}, "on_each_pair's_order": {"agree": 1, "disagree": 0}}, "all methods": {"on_each_member's_sign": {"agree": 2, "disagree": 0}, "on_each_pair's_order": {"agree": 1, "disagree": 0}}, "rev-vdW-DF2 against r²SCAN+rVV10": {"on_each_member's_sign": {"agree": 2, "disagree": 0}, "on_each_pair's_order": {"agree": 1, "disagree": 0}, "mean_difference": -0.055, "mean_absolute_difference_as_percent_of_the_mean_size": 6.3, "mean_absolute_difference_in_changes_between_members_as_percent_of_their_mean_size": 5.2}, "RPBE against r²SCAN+rVV10": {"on_each_member's_sign": {"agree": 2, "disagree": 0}, "on_each_pair's_order": {"agree": 1, "disagree": 0}, "mean_difference": 0.005, "mean_absolute_difference_as_percent_of_the_mean_size": 2.9, "mean_absolute_difference_in_changes_between_members_as_percent_of_their_mean_size": 5.2}}}, {"quantity": "the largest rise on the whole way from the reactants to the products, any desorption included, in eV", "methods_and_checks": ["Plane-wave PAW DFT on slabs in the DFT code, with no zero-point terms. A learned potential proposed the structures, r²SCAN+rVV10 converged them, and any other method is a single point on those. This sort of step missed our check against measurements. Against 10 barriers from the gas to the dissociation of H₂, CH₄ and NH₃ on elemental metals, derived from experiments, r²SCAN+rVV10 was off by 0.34 eV on average (55% of their mean size), and too low in 9. Of 24 differences over 0.3 eV between those cases, r²SCAN+rVV10 had the right sign in 24, and was off by 0.26 eV (35%) on average. Most of the references are for a rigid face, where ours relaxes. That of H₂ on Ru is on the way in from the gas, where ours is a later saddle. No precursor was checked. RPBE has no dispersion term, so can put a state that dispersion binds, as it does a large adsorbed molecule, far too high. The methods' agreement is therefore also counted without it."], "members": [{"member": "NSi₂H₆", "note": "No saddle was found, and the barrier is unknown."}, {"member": "NiPr₂", "note": "Its own record lists a doubt. The program warned of one of its states in rev-vdW-DF2 and RPBE.", "r²SCAN+rVV10": 1.35, "rev-vdW-DF2": 1.27, "RPBE": 1.73}, {"member": "SiH₃", "r²SCAN+rVV10": 0.39, "rev-vdW-DF2": 0.36, "RPBE": 0.64}], "agreement": {"margin": 0.03, "all methods but RPBE": {"on_each_member's_sign": {"agree": 2, "disagree": 0}, "on_each_pair's_order": {"agree": 1, "disagree": 0}}, "all methods": {"on_each_member's_sign": {"agree": 2, "disagree": 0}, "on_each_pair's_order": {"agree": 1, "disagree": 0}}, "rev-vdW-DF2 against r²SCAN+rVV10": {"on_each_member's_sign": {"agree": 2, "disagree": 0}, "on_each_pair's_order": {"agree": 1, "disagree": 0}, "mean_difference": -0.055, "mean_absolute_difference_as_percent_of_the_mean_size": 6.3, "mean_absolute_difference_in_changes_between_members_as_percent_of_their_mean_size": 5.2}, "RPBE against r²SCAN+rVV10": {"on_each_member's_sign": {"agree": 2, "disagree": 0}, "on_each_pair's_order": {"agree": 1, "disagree": 0}, "mean_difference": 0.315, "mean_absolute_difference_as_percent_of_the_mean_size": 36.2, "mean_absolute_difference_in_changes_between_members_as_percent_of_their_mean_size": 13.5}}}, {"quantity": "the saddle's energy from the gas, in eV", "methods_and_checks": ["Plane-wave PAW DFT on slabs in the DFT code, with no zero-point terms. A learned potential proposed the structures, r²SCAN+rVV10 converged them, and any other method is a single point on those. This sort of step missed our check against measurements. Against 10 barriers from the gas to the dissociation of H₂, CH₄ and NH₃ on elemental metals, derived from experiments, r²SCAN+rVV10 was off by 0.34 eV on average (55% of their mean size), and too low in 9. Of 24 differences over 0.3 eV between those cases, r²SCAN+rVV10 had the right sign in 24, and was off by 0.26 eV (35%) on average. Most of the references are for a rigid face, where ours relaxes. That of H₂ on Ru is on the way in from the gas, where ours is a later saddle. No precursor was checked. RPBE has no dispersion term, so can put a state that dispersion binds, as it does a large adsorbed molecule, far too high. The methods' agreement is therefore also counted without it."], "members": [{"member": "NSi₂H₆", "note": "No saddle was found, and the barrier is unknown."}, {"member": "NiPr₂", "note": "Its own record lists a doubt. The program warned of one of its states in rev-vdW-DF2 and RPBE.", "rev-vdW-DF2": -0.07, "RPBE": 1.73}, {"member": "SiH₃", "rev-vdW-DF2": -0.48, "RPBE": 0.64}]}, {"quantity": "the reaction energy, in eV", "methods_and_checks": ["Plane-wave PAW DFT on slabs in the DFT code, with no zero-point terms. A learned potential proposed the structures, r²SCAN+rVV10 converged them, and any other method is a single point on those. This sort of step missed our check against measurements. Against 10 barriers from the gas to the dissociation of H₂, CH₄ and NH₃ on elemental metals, derived from experiments, r²SCAN+rVV10 was off by 0.34 eV on average (55% of their mean size), and too low in 9. Of 24 differences over 0.3 eV between those cases, r²SCAN+rVV10 had the right sign in 24, and was off by 0.26 eV (35%) on average. Most of the references are for a rigid face, where ours relaxes. That of H₂ on Ru is on the way in from the gas, where ours is a later saddle. No precursor was checked. RPBE has no dispersion term, so can put a state that dispersion binds, as it does a large adsorbed molecule, far too high. The methods' agreement is therefore also counted without it."], "members": [{"member": "NSi₂H₆", "note": "Its own record lists a doubt. The program warned of one of its states in rev-vdW-DF2 and RPBE.", "r²SCAN+rVV10": -1.86, "rev-vdW-DF2": -1.52, "RPBE": 0.19}, {"member": "NiPr₂", "note": "Its own record lists a doubt.", "r²SCAN+rVV10": -1.3, "rev-vdW-DF2": -0.95, "RPBE": 0.62}, {"member": "SiH₃", "rev-vdW-DF2": -0.77, "RPBE": 0.42}]}, {"quantity": "the adsorption energy, in eV", "methods_and_checks": ["Plane-wave PAW DFT on slabs in the DFT code, with no zero-point terms. A learned potential proposed the structures, r²SCAN+rVV10 converged them, and any other method is a single point on those. This sort of step missed our check against measurements. Against 10 barriers from the gas to the dissociation of H₂, CH₄ and NH₃ on elemental metals, derived from experiments, r²SCAN+rVV10 was off by 0.34 eV on average (55% of their mean size), and too low in 9. Of 24 differences over 0.3 eV between those cases, r²SCAN+rVV10 had the right sign in 24, and was off by 0.26 eV (35%) on average. Most of the references are for a rigid face, where ours relaxes. That of H₂ on Ru is on the way in from the gas, where ours is a later saddle. No precursor was checked. RPBE has no dispersion term, so can put a state that dispersion binds, as it does a large adsorbed molecule, far too high. The methods' agreement is therefore also counted without it."], "members": [{"member": "NiPr₂", "note": "Its own record lists a doubt. The program warned of one of its states in rev-vdW-DF2 and RPBE.", "r²SCAN+rVV10": -1.69, "rev-vdW-DF2": -1.34, "RPBE": 0.35}, {"member": "SiH₃", "r²SCAN+rVV10": -1.12, "rev-vdW-DF2": -0.84, "RPBE": 0.29}], "agreement": {"margin": 0.03, "all methods but RPBE": {"on_each_member's_sign": {"agree": 2, "disagree": 0}, "on_each_pair's_order": {"agree": 1, "disagree": 0}}, "all methods": {"on_each_member's_sign": {"agree": 0, "disagree": 2}, "on_each_pair's_order": {"agree": 0, "disagree": 1}}, "rev-vdW-DF2 against r²SCAN+rVV10": {"on_each_member's_sign": {"agree": 2, "disagree": 0}, "on_each_pair's_order": {"agree": 1, "disagree": 0}, "mean_difference": 0.315, "mean_absolute_difference_as_percent_of_the_mean_size": 22.4, "mean_absolute_difference_in_changes_between_members_as_percent_of_their_mean_size": 12.3}, "RPBE against r²SCAN+rVV10": {"on_each_member's_sign": {"agree": 0, "disagree": 2}, "on_each_pair's_order": {"agree": 0, "disagree": 1}, "mean_difference": 1.73, "mean_absolute_difference_as_percent_of_the_mean_size": 122.8, "mean_absolute_difference_in_changes_between_members_as_percent_of_their_mean_size": 110.5}}}]}